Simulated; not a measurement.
{"formula": "I2O5", "space_group": "P2_1/c", "property": "lattice thermal conductivity", "of": {"temperature_K": 600}, "method": {"name": "the phonons' Boltzmann equation with three-phonon, four-phonon and isotope scattering, and wave-like tunnelling between branches, on forces from r²SCAN+rVV10", "program": "The DFT code, phono3py 4.13 and FourPhonon 1.3, with our own scripts for the force constants", "known_error": "In our tests near 300 K, some in PBEsol, crystals that were too anharmonic for this method or had imaginary modes came out at 0.3 to 4 times the measured value."}, "notes": ["An element's sites are numbered in the order in which the structure lists them.", "Wavevectors q are in the reciprocal axes of the conventional cell.", "The values leave out spin–orbit coupling.", "The remaining notes are on the crystal's structure and ground state.", "The gap in r²SCAN+rVV10 is typically 20 to 30% too narrow, by our tests."], "caution": "Some of these results are doubtful; see the notes after them.", "values": {"conductivity_W_per_m_K": null}, "structure": {"cell": {"a": 10.945, "b": 4.981, "c": 8.06, "beta": 107.6}, "sites": [["I", "4e", 0.1256, 0.1229, 0.2126], ["I", "4e", 0.3744, 0.6718, 0.154], ["O", "4e", 0.0161, 0.6621, 0.6506], ["O", "4e", 0.195, 0.0347, 0.437], ["O", "4e", 0.2517, 0.5252, 0.6201], ["O", "4e", 0.3098, 0.0093, 0.7984], ["O", "4e", 0.4932, 0.6513, 0.8382]], "relaxed_in": "r²SCAN+rVV10", "starting_structure": "a calculated one from the Materials Project"}, "ground_state": {"method": "r²SCAN+rVV10", "program": "dft", "energy_above_hull_meV_per_atom": 0, "magnetic_order": "none"}, "notes_on_the_results": {"notes": ["The conductivity isn't settled, since at 600 K the calculated widths of its phonons are on average 8.8% of their frequencies, and we trust this perturbation theory only up to 8%. The fitted force constants give no imaginary phonon.", "The solution itself came to 1.09 W/(m K), as a mean over directions. That and the figures below may be far off, and count as no values. In our tests, crystals that were too anharmonic mostly came out at 0.4 to 0.9 times their measured conductivities, but CuI at 4 times. The force constants were fitted to the forces in 70 randomly displaced supercells, with Born charges found by perturbation theory with r²SCAN.", "By direction, the solution came to 1.34 W/(m K) along a, 1.16 along b and 0.78 along c, and its principal values are 0.77, 1.16 and 1.35. The lowest lies 8° from the normal to a and b.", "The heat capacity is 2.57 MJ/(m³ K). In displacements as large as classical thermal motion's, the cubic forces are 21% of the harmonic ones. The strongest bonds set that figure, which says little of a loosely held atom. Over all the modes, most of which carry little heat, the phonons' widths are on average 8.8% of their frequencies. Four-phonon collisions make 20% of the scattering of those that carry the heat.", "Half of the heat is carried by phonons below 45 cm⁻¹, and nine tenths below 527, in a spectrum that reaches 838 and whose widest gap runs from 439 to 501. Half is carried by free paths of over 2.3 nm, in modes that hold 1.7% of the heat capacity. Half is carried by phonons that are faster than 1.7 km/s, and half by those that live longer than 1.5 ps. These medians follow whichever modes still carry the heat, so more scattering can raise them.", "By frequency, in steps of 100 cm⁻¹ from zero, the shares of the heat are 72, 10, 4, 3, 0, 4 and 2%, with 4% above 700. By branch, counted from the lowest at each wavevector, the first 6 carry 19, 19, 15, 3, 3 and 2%, and the other 78 together 39%.", "These are the 8 modes with the largest shares of the heat on this mesh of 225 wavevectors, each with its number of equivalent wavevectors, its frequency, speed and lifetime, and their joint share: branch 2 at q = (1/5, 1/9, 0), ×4, 20 cm⁻¹, 2.1 km/s, 9.5 ps, 2.5%; branch 3 at q = (1/5, 0, 0), ×2, 22 cm⁻¹, 3.2 km/s, 8.0 ps, 2.4%; branch 1 at q = (0, 1/9, 0), ×2, 15 cm⁻¹, 2.1 km/s, 14 ps, 2.1%; branch 1 at q = (1/5, 0, 0), ×2, 12 cm⁻¹, 2.0 km/s, 18 ps, 2.0%; branch 2 at q = (0, 1/9, 0), ×2, 20 cm⁻¹, 2.8 km/s, 6.7 ps, 1.9%; branch 3 at q = (1/5, 0, −1/5), ×2, 31 cm⁻¹, 3.2 km/s, 4.7 ps, 1.8%; branch 3 at q = (0, 1/9, 0), ×2, 23 cm⁻¹, 2.8 km/s, 6.1 ps, 1.7%; branch 1 at q = (1/5, 1/9, 0), ×4, 18 cm⁻¹, 1.6 km/s, 10 ps, 1.7%. The modes nearest Γ also stand for the longer waves that the mesh misses, so their shares, and those of the lowest frequencies, depend on the mesh. The four-phonon rates are sampled at random, so the lifetime and share of a mode that is scattered mostly that way can be far off.", "It would be 12% higher without four-phonon scattering, the same with one isotope of each element, and the same by relaxation times, which treat every collision as resisting the flow. Tunnelling between modes gives 58% of it, or 0.63 W/(m K), which is left out of the shares of the heat above. Our own correction for the longest sound waves, which phono3py's mesh samples poorly, gives 5% of the conductivity. In grains of 100 nm, whose walls scatter every phonon, it is 1.06 W/(m K), or 97% as much. That includes 0.63 W/(m K) of tunnelling, which was calculated again with the walls' scattering added to the modes' widths. Of the heat in those grains, tunnelling aside, half is carried below 50 cm⁻¹ and nine tenths below 536, and the lowest three branches carry 50%. With tunnelling, the conductivity within such a grain is 1.30 W/(m K) along a, 1.12 along b and 0.77 along c. Tunnelling isn't calculated again for the mean values without four-phonon scattering and with one isotope of each element, but is held at 0.63 W/(m K).", "By the fitted force constants, the lowest optical mode at Γ is 43 cm⁻¹, with 85% of its kinetic energy on I (67% on I2 and 18% on I1) and 15% on O; and the lowest mode of the waves that double the cell, at q = (1/2, 0, 0), is 31 cm⁻¹, moving the atoms mostly along c, with 71% of its kinetic energy on I (55% on I1 and 16% on I2) and 29% on O. Under 40 cm⁻¹ the fit can be off by tens of cm⁻¹, and can hide a weak instability. A mode can be low because its atoms are heavy, so these shares needn't show which atom is held most loosely.", "At 600 K its phonons are strongly damped. Heat then also shifts their frequencies, which is left out, and can change the value by a third or more.", "A separate calculation of its harmonic spectrum, by frozen waves, found no imaginary mode at its own wavevectors."]}, "run_times": {"this_property": ["Drawing of randomly displaced supercells: 3 s on 4 vCPUs (AMD EPYC).", "r²SCAN+rVV10 single point, 74 runs: from 8 s (84 atoms, 2 k-points) to 80 s (140 atoms, 6 k-points) on 16 vCPUs, summing to 24 min.", "r²SCAN DFPT permittivity and Born charges with their ground state (28 atoms, 24 k-points, further k-points of its own for the field's response): 32 s on 16 vCPUs (AMD EPYC).", "phono3py and FourPhonon, phonon Boltzmann transport with three-phonon scattering and randomly sampled four-phonon processes, after a fit of force constants to given forces (28 atoms, 225 three-phonon q-points): 11 min on 16 vCPUs (Intel Xeon).", "Together these used 9.6 vCPU-hours."]}}